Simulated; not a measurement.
{"formula": "Rb3Cr2NpSe6", "space_group": "C2/m", "property": "effective masses", "method": {"name": "r²SCAN+rVV10 without spin–orbit coupling or phonons, as the bare bands' conductivity masses, averaged over each edge's carriers at 300 K", "program": "The DFT code and BoltzTraP2 26.3.1"}, "notes": ["A carrier's mass is the harmonic mean over directions.", "The distance to the next band is the least at one k-point, among the states within 0.1 eV of the edge.", "A density-of-states mass is that of one band with both spins which would hold as many carriers.", "The moments are held in their order, which a real crystal may have lost at 300 K. Another order, even of nearly the same energy, can halve or double a heavy mass.", "In reality an actinide's 5f bands are much changed by spin–orbit coupling and by correlation, which are left out, so the figures for any edge that is made of them are only a rough guide.", "Coordinates of k are in the reciprocal axes of the conventional cell.", "The remaining notes are on the crystal's structure and ground state.", "A partly filled 5f shell has several states in r²SCAN, and a calculation can end in one that is up to 0.1 eV per atom above the lowest, with another gap and another ranking of the magnetic orders.", "The ground state's moments on neptunium are the spins alone, without the orbital moments that spin–orbit coupling brings. The real moments on neptunium, and their order, may be quite different, or they may vanish.", "r²SCAN puts the filled 5f levels of neptunium too high and the empty ones too low, so the real gap may be much wider than r²SCAN's.", "With spin–orbit coupling a gap in r²SCAN+rVV10 is usually too narrow, so it needn't be nearer the real one than the gap without.", "r²SCAN+rVV10 can choose the wrong magnetic order, or give one to a crystal that really has none."], "caution": "Some of these results are doubtful; see the notes after them.", "structure": {"cell": {"a": 6.866, "b": 11.885, "c": 8.203, "beta": 106.35}, "sites": [["Rb", "2a", 0, 0, 0], ["Rb", "4g", 0, 0.3425, 0], ["Cr", "4h", 0, 0.167, 0.5], ["Np", "2d", 0, 0.5, 0.5], ["Se", "4i", 0.1981, 0, 0.6824], ["Se", "8j", 0.2438, 0.3184, 0.6858]], "relaxed_in": "r²SCAN+rVV10", "starting_structure": "a calculated one from the Alexandria database"}, "values": {"electron_mass_mₑ": 2.6, "electron_masses_by_direction_mₑ": {"at 19° from [10−1]": 1.8, "along b": 2.6, "at 8° from [101]": 5.1}, "electron_density_of_states_mass_mₑ": 3.0, "effective_density_of_conduction_states_at_300_K_per_cm3": 1.3e+20, "conduction_bottom_at": "zone-boundary point k = (0, 1, 0)", "distance_to_the_next_conduction_band_of_its_spin_eV": 0.02, "distance_to_the_conduction_bottom_of_the_other_spin_eV": 0.7, "hole_mass_mₑ": 4.6, "hole_masses_by_direction_mₑ": {"at 8° from the normal to the bc plane": 3.6, "along b": 5.3, "at 8° from c": 5.5}, "hole_density_of_states_mass_mₑ": 4.6, "effective_density_of_valence_states_at_300_K_per_cm3": 2.5e+20, "valence_top_at": "near k = (0, 0.22, 0)", "distance_to_the_next_valence_band_of_its_spin_eV": 0.21, "distance_to_the_valence_top_of_the_other_spin_eV": 1.1}, "ground_state": {"method": "r²SCAN+rVV10", "program": "dft", "energy_above_hull_meV_per_atom": 44, "magnetic_order": "ferromagnetic", "kind_of_order_is_decided_in_this_method": false}, "notes_on_the_results": {"notes": ["HSE06 puts the valence top at Γ, so the holes' masses may differ from these.", "The gap of these bands, 0.51 eV, is well under HSE06's, 1.31, so their edges may be other states than the real ones, or have other shapes.", "The real crystal may be a metal, without these band edges.", "The remaining notes are on the crystal's structure and ground state.", "The magnetic order is undecided, since the lowest states are too close to rank with confidence.", "The gap depends on the order: in r²SCAN+rVV10 and on the same k-points, another state, with opposed spins and no net moment, has a gap that is 0.12 eV wider."], "on_the_method": {"known_error": "We have no test on magnets or on bands as narrow as its holes', whose masses depend strongly on the functional, and whose real carriers often hop as small polarons."}}, "run_times": {"this_property": ["r²SCAN+rVV10 single point with band energies, 6 runs (12 atoms, 128 k-points, spin-polarised): from 98 s (bands at 2 k-points) to 3.9 min (bands at 293 k-points) on 16 vCPUs (Intel Xeon), summing to 16 min.", "BoltzTraP2, band interpolation and Boltzmann transport (12 atoms, 7 bands, 569 irreducible k-points): 9 s on 4 vCPUs (AMD EPYC).", "Together these used 4.3 vCPU-hours."]}}